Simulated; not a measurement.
{"formula": "LiSrAl3N4", "space_group": "P-1", "property": "the gap in a hybrid that is tuned to an exact condition in this crystal", "method": {"name": "an optimally tuned hybrid, starting from the crystal as relaxed in r²SCAN", "program": "Our DFT code; Quantum ESPRESSO 7.5 and the patched development version 8.0dev_s227 for the tuning; Wannier90 4.0.3", "run_in": "an optimally tuned hybrid with spin–orbit coupling", "in_general": "It is a PBE-based variant of Wing et al.'s hybrid (arXiv:2012.03278). Exact exchange has a share 1/ε∞ at long range. At short range it is tuned until removing an electron from a valence Wannier function costs its level's depth. Elements beyond Ni bring spin–orbit coupling. On 16 simple solids' measured cells, ours missed measured gaps by 0.13 eV on average, 0.4 at worst, allowing for omitted zero-point motion. Quantum ESPRESSO gives the energies, Wannier90 the function, pydefect the images' term and our DFT code the bands. Our own scripts find the share and the function's level and spread, and take spin–orbit coupling and off-mesh edges from a simpler hybrid.", "caveats": ["With r²SCAN's permittivity in place of a hybrid's, this version's gaps lay 0.1 eV under the published method's on average in 16 solids, and 0.3 eV under at most."]}, "notes": ["The crystal as relaxed in r²SCAN was calculated, with no atom moved, in a hybrid based on PBE whose share of exact exchange changes smoothly with the distance between electrons, from one value to another, and is half-way at 1.3 Å. That distance, set by a range parameter of 0.2 per bohr, is held fixed. Quantum ESPRESSO and Wannier90 tuned the share, and our DFT code gave the bands.", "The share at short range was tuned on a Wannier function of the topmost isolated valence bands (12 per formula unit), the one whose mean level was highest in a first trial. Its centre is at N, and its spread is 1.61 Å²."], "structure": {"cell": {"a": 5.838, "b": 7.473, "c": 9.917, "alpha": 83.63, "beta": 76.83, "gamma": 79.59}, "sites": [["Li", "2i", 0.0313, 0.1738, 0.3881], ["Li", "2i", 0.2897, 0.3203, 0.8552], ["Sr", "2i", 0.4762, 0.1159, 0.1283], ["Sr", "2i", 0.4957, 0.366, 0.3727], ["Al", "2i", 0.031, 0.939, 0.1244], ["Al", "2i", 0.0524, 0.4543, 0.6232], ["Al", "2i", 0.0635, 0.7035, 0.8669], ["Al", "2i", 0.3216, 0.057, 0.6003], ["Al", "2i", 0.325, 0.5597, 0.1019], ["Al", "2i", 0.3318, 0.7915, 0.3525], ["N", "2i", 0.1144, 0.4171, 0.2202], ["N", "2i", 0.1263, 0.145, 0.9957], ["N", "2i", 0.1507, 0.6324, 0.4716], ["N", "2i", 0.1589, 0.9093, 0.7387], ["N", "2i", 0.3018, 0.7908, 0.1674], ["N", "2i", 0.331, 0.2952, 0.6438], ["N", "2i", 0.3373, 0.0228, 0.4117], ["N", "2i", 0.3488, 0.5686, 0.9075]], "relaxed_in": "r²SCAN", "starting_structure": "a calculated one from the Materials Project"}, "values": {"band_gap_by_the_optimally_tuned_hybrid_in_eV": 4.68, "excess_of_the_least_direct_gap_over_the_band_gap_by_the_optimally_tuned_hybrid_in_eV": 0.3, "tuned_share_of_exact_exchange_at_short_range_in_%": 25.2, "spread_of_the_Wannier_function_that_it's_tuned_on_in_Å²": 1.61}, "notes_on_the_results": {"notes": ["At long range the share is 21.7%, the inverse of the electronic permittivity, which by perturbation theory in r²SCAN is 4.61, the mean of the principal values 4.46, 4.68 and 4.71.", "In exact theory, taking an electron out of the highest filled level costs just that level's depth. A solid's bands are too spread out to show whether a hybrid obeys this, so it is asked of the function. In a cell of 72 atoms, with 0.47 eV added for the hole's periodic images, taking the electron out cost 0.01 eV more than the depth at a share of 25%, and 0.11 eV less than the depth at a share of 29%. A straight line through those gives the tuned share, 25.2%. An error of a tenth in the images' term would move that by 1.6 points.", "Band gap in the tuned hybrid, with spin–orbit coupling: 4.68 eV, indirect, from a point near k = (0.13, 0.33, 0.5) to the zone-boundary point k = (0.5, 0.5, 0.5). The least direct gap is 4.98 eV, at a point near k = (0.22, 0.39, 0.54). Without the coupling the band gap is the same. The change that the coupling makes was found on a coarser k-mesh. Here k is in the reciprocal axes of the conventional cell."]}, "run_times": {"this_calculation": ["Our DFT code, r²SCAN DFPT permittivity and Born charges with their ground state (36 atoms, 30 k-points, further k-points of its own for the field's response): 28 s on 16 vCPUs (AMD EPYC).", "pydefect, image-charge correction: 2 s on 4 vCPUs (AMD EPYC).", "Our DFT code, PBE-based global hybrid single point with band energies, 2 runs (36 atoms, bands at 8 k-points): 6.3 min (12 k-points) and 9.7 min (18 k-points) on 16 vCPUs (Intel Xeon).", "Our DFT code, range-separated hybrid single point, 2 runs (36 atoms): 2.0 min (12 k-points) and 3.6 min (18 k-points) on 16 vCPUs (Intel Xeon).", "Our DFT code, r²SCAN+SOC single point with band energies (36 atoms, 16 k-points, with a search for the band edges over many further k-points): 51 s on 16 vCPUs (Intel Xeon).", "Our DFT code, PBE-based global hybrid+SOC single point with band energies (36 atoms, 12 k-points, bands at 3 k-points): 12 min on 32 vCPUs (Intel Xeon)."]}}